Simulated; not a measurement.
{"formula": "CuCdAlS3", "space_group": "Cm", "property": "band gap under pressure", "method": {"name": "r²SCAN, from cells of slightly less and more volume with the shape and atoms relaxed, at 0 K", "program": "dft", "known_error": "In our tests of r²SCAN on nine mostly stiff crystals without moments, the gap's dE/d ln V was on average 1.0 eV from the measured one and its dE/dP 7 meV per GPa, though a soft crystal's error per GPa can be many times that."}, "notes": ["The remaining notes are on the crystal's structure and ground state.", "r²SCAN puts Cu's and Ag's filled d levels too high, so such a compound's gap is typically 0.6 to 1.1 eV too narrow, and can close."], "values": {"gap_slope_with_pressure_meV_per_GPa": 59.0, "gap_slope_with_log_volume_eV": -4.48, "least_direct_gap_slope_with_log_volume_eV": -4.37, "hydrostatic_bulk_modulus_GPa": 75.9}, "structure": {"cell": {"a": 12.811, "b": 3.834, "c": 5.531, "beta": 115.36}, "sites": [["Cu", "2a", 0, 0, 0], ["Cd", "2a", 0.331, 0, 0.3161], ["Al", "2a", 0.6573, 0, 0.632], ["S", "2a", 0.1497, 0, 0.8632], ["S", "2a", 0.5083, 0, 0.2315], ["S", "2a", 0.8283, 0, 0.6111]], "relaxed_in": "r²SCAN", "starting_structure": "a calculated one, made by putting other elements into a structure from the Materials Project or the Crystallography Open Database and relaxing it with the learned potential PET-OMat"}, "ground_state": {"method": "r²SCAN", "program": "dft", "energy_above_hull_meV_per_atom": 28, "band_gap_eV": 1.08, "magnetic_order": "none"}, "notes_on_the_results": {"notes": ["With 2% less and more volume (steps of 0.02 in ln V), and the shape and atoms relaxed, the pressure changes by +1.59 and −1.45 GPa, which is a bulk modulus of 75.9 GPa. Each 1% of volume changes a by 0.33%, b by 0.35% and c by 0.33%, and the angles too.", "The r²SCAN gap changes by +90 meV when squeezed and by −89 meV when stretched, so dE/d ln V is −4.48 eV and dE/dP is 59.0 meV per GPa.", "The least direct gap changes by +88 meV when squeezed and by −87 meV when stretched, so its dE/d ln V is −4.37 eV and its dE/dP is 57.5 meV per GPa."]}, "run_times": {"this_property": ["r²SCAN relaxation in a fixed cell, 7 runs (6 atoms, 320 k-points): from 8 s (1 step) to 16 s (4 steps) on 16 vCPUs (AMD EPYC), summing to 93 s.", "r²SCAN single point with band energies, 3 runs (6 atoms, bands at 62 k-points): from 9 s (72 k-points) to 12 s (200 k-points) on 4 vCPUs (AMD EPYC), summing to 30 s.", "Together these used 27 vCPU-minutes."]}}